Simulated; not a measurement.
{"formula": "HgRh2Se4", "space_group": "Fd-3m", "property": "point defect", "of": {"defect": "Se vacancy"}, "method": {"name": "DD-RSH-CAM supercell at one k-point, with the atoms held where r²SCAN left them after a search in PBEsol, and corrected for its size", "program": "VASP 6.6.1, with our DFT code for the band gap and the permittivities, and pydefect 0.10.1 for the correction", "known_error": "Seven anion vacancies' levels were 0.2 eV from measured ones on average."}, "notes": ["Charges from +2 to 0 were calculated, in a supercell of 56 atoms whose images lie 10.7 Å apart. There, at one mean-value k-point, away from Γ, VASP relaxed eight defect structures with PBEsol, and then, with r²SCAN, the best at each charge that the defect held. A relaxation stops, often at its first step in the second functional, once it is predicted to gain under 4 meV more in the first or 8 meV in the second, and that gain is counted. One that runs out of steps may have up to 50 meV left. The size correction (after Kumagai and Oba) uses a static permittivity of 19.0, from our DFT code's perturbation theory with r²SCAN. That functional gives this crystal a direct gap of only 0.50 eV, so the permittivity is a rough one, from a coarse k-mesh that avoids the points of high symmetry.", "Only the nearest neighbours are listed, so longer bonds may be left out."], "caution": "Some of these results are doubtful; see the notes after them.", "values": {"host_band_gap_eV": 0.93, "stable_charges": [0], "further_charges_may_be_stable": true, "transition_levels": []}, "structure": {"origin_choice": 2, "cell": {"a": 10.717}, "sites": [["Hg", "8a", 0.125, 0.125, 0.125], ["Rh", "16d", 0.5, 0.5, 0.5], ["Se", "32e", 0.268, 0.268, 0.268]], "relaxed_in": "r²SCAN", "starting_structure": "a calculated one, made by putting other elements into a structure from the Materials Project or the Crystallography Open Database and relaxing it with the learned potential PET-OMat"}, "ground_state": {"method": "r²SCAN", "program": "our DFT code", "energy_above_hull_meV_per_atom": 2, "magnetic_order": "none"}, "notes_on_the_results": {"notes": ["Those differ slightly, which adds to the error of any difference between the runs, and can by itself fail a check.", "VASP then ran DD-RSH-CAM on one of the defect's structures and on the perfect cell, with the atoms held. Those are the states that were stable in r²SCAN or might become so, and the hybrid hasn't tested any other charge. The valence-band top is the perfect cell's highest level, moved by r²SCAN's step from its k-point to the true top, and the gap of 0.9 eV is DD-RSH-CAM's by our DFT code. These values leave out spin–orbit coupling, which narrows the ground state's gap by 0.09 eV. DD-RSH-CAM's share of exact exchange falls from 100% at short range to 6% at long range, which is the inverse of the crystal's electronic permittivity, and is half way between at 0.4 Å. Where a band edge is made of d levels whose shell isn't full, DD-RSH-CAM's gap can be far too wide: by 1 to 3 eV in the monoxides from MnO to NiO (Liu et al., 2020, J. Phys.: Condens. Matter 32, 015502). In our tests it is 0.7 eV too wide in TiO₂, whose shell is empty, and in LiCoO₂, whose cobalt has no moment, it is 6.5 eV where HSE06 gives 4.2.", "The defect is neutral at every Fermi level, with no level found in the gap. No positive state was found to be stable in the gap. No negative state was found to be stable in the gap.", "Counting from the valence-band top, the study from r²SCAN's energies, in HSE06's gap of 1.0 eV, has no level in the gap.", "At a charge of 0, one Hg atom nearby moves 1.9 Å towards the site, and then has 3 Rh at 2.87 to 2.91 Å.", "No run was made at a negative charge, since the search stops where PBEsol shows no level of the defect's own for more electrons, so such a state isn't ruled out.", "The remaining notes are on the crystal's structure and ground state.", "In r²SCAN, a gap as narrow as this crystal's is often half the real one, or less."]}, "run_times": {"this_property": ["Our DFT code, r²SCAN DFPT permittivity and Born charges with their ground state (14 atoms, 5×5×5 k-mesh, 7×7×7 k-mesh for the density and further k-points of its own for the field's response): 64 s on 16 vCPUs (Intel Xeon).", "Our DFT code, RPA@r²SCAN dielectric matrix at one q-point with its ground state (14 atoms, 1 k-point, 1,284 empty bands, 150 eV screening cutoff): 27 s on 16 vCPUs (Intel Xeon).", "Our DFT code, DD-RSH-CAM single point, 2 runs (14 atoms, 4×4×4 k-mesh): 59 to 71 s each on 16 vCPUs.", "Our DFT code, DD-RSH-CAM's screened stand-in single point with band energies (14 atoms, 4×4×4 k-mesh, bands at 2 k-points): 65 s on 16 vCPUs (AMD EPYC).", "Our DFT code, r²SCAN single point (14 atoms, 3×3×3 k-mesh): 9 s on 4 vCPUs (Intel Xeon).", "Our DFT code, HSE06 single point with band energies (14 atoms, 4×4×4 k-mesh, bands at 2 k-points): 2.0 min on 16 vCPUs (Intel Xeon).", "Our DFT code, HSE06 single point (14 atoms, 4×4×4 k-mesh): 22 s on 16 vCPUs (AMD EPYC).", "Our DFT code, r²SCAN single point with band energies (14 atoms, 4×4×4 k-mesh, bands at 4 k-points): 17 s on 4 vCPUs (Intel Xeon).", "Our DFT code, r²SCAN DFPT permittivity and Born charges with their ground state (14 atoms, 3×3×3 k-mesh): 8.6 min on 4 vCPUs (Intel Xeon).", "Our DFT code, r²SCAN DFPT Γ-point phonons with their ground state (14 atoms, 3×3×3 k-mesh): 14 min on 16 vCPUs (Intel Xeon).", "pydefect, finite-size charge corrections, 7 runs: 2 to 3 s each on 4 vCPUs, summing to 17 s.", "Its runs, timed or not, include those on the perfect crystal, and the semilocal search for the defect's structures."]}}